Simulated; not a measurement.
{"step": "PF* → F* + P*", "face": "MnP-type RhSi(011)", "about": "Part of a network of reactions for the thermal atomic layer deposition of RhSi on itself. The slab was cut from the crystal at rev-vdW-DF2's lattice (a = 5.570, b = 3.107, c = 6.393 Å), and is 7.0 Å thick, with its lowest 50% of atoms held and Si outermost. In rev-vdW-DF2 it had the lowest surface energy of 38 endings of 9 low-index faces that aren't polar, each in its smallest cell, at chemical potentials midway between those of the film's equilibria with its two neighbouring solids. In rev-vdW-DF2's tests of this slab with Cl, CO and an adatom, a finer k-mesh than the energies' moved an energy of adsorption by up to 0.02 eV (1.2%), and more held layers by 0.05 eV (3.8%), where the percentages are of those energies' mean size. The film is taken to be this form of the crystal, though it may grow in another, or be amorphous.", "method": "Plane-wave PAW DFT in our DFT code. rev-vdW-DF2 made the structures and vibrations, from starts that learned potentials proposed, and r²SCAN+rVV10, optB88-vdW and RPBE are single points on those structures. optB88-vdW is close kin to rev-vdW-DF2, so their agreement shows little, and RPBE has no dispersion, so it binds large fragments too weakly. A star marks what is adsorbed. Each fragment is alone in its cell on a clean face, where a film that grows is crowded and rough. Energies are electronic, with no zero-point energy unless they say so. The slab is Rh48Si48, with its lowest 48 atoms held, in a cell of 1.58 nm² by 22.5 Å, with a dipole correction. Its k-mesh is 2×2 shifted for structures and 2×2 shifted for energies, which are extrapolated from a Gaussian smearing of 0.2 eV. Each energy had a search for lower electronic states. rev-vdW-DF2's also tested for a magnet, and the other methods have spin only where it found one. Wavenumbers are with the slab held still, so by the reduced mass the stretch of a bond to one of its atoms is too low, by up to about half where that atom is much the lighter. Reactants and products are each at their lowest found, and apart, from runs that aren't among those timed here. Atoms count as bonded within 1.22 times the sum of their covalent radii plus 0.1 Å, and hollows of different stacking aren't told apart.", "search": "The learned potential PET-MAD began 18 scans and 40 guesses with the bonds half made, and refined the lowest, which it also tried at 24 other places. Another learned potential climbed from 32 copies of the lowest tops. DFT tried 3 of the lowest paths, and a lower one may exist. Moves between sites and conformers are taken to be faster than the step. One calculator jumped between all these structures, which is the likely cause of any warning on its trajectory's energy.", "known_errors": ["Against 15 barriers of small molecules on Ru, Rh, Ir and NiAl, derived from measurements (three are those of functionals that match molecular beams, one of them RPBE), the mean absolute error was 0.41 eV (46% of the mean size) in rev-vdW-DF2, 0.50 (55%) in r²SCAN+rVV10, 0.35 (39%) in optB88-vdW and 0.16 (18%) in RPBE. On average rev-vdW-DF2 put the 7 from the gas 0.56 eV (77%) too low, the 5 splittings on the surface 0.29 eV (31%) too low and the 3 recombinations 0.28 eV (22%) too high. In rev-vdW-DF2, 29 differences between them of over 0.2 eV (0.87 on average) were 58% off, and 86% had the right sign. So rev-vdW-DF2 missed our pass mark (0.2 eV and 25%, with differences under 50% off and 85% right in sign). RPBE met it. Trends between faces are barely tested. No measured case had a halogen, a precursor or a large ligand, or was on Mo or a silicide.", "A random 162 steps were searched again on PET-MAD alone, about three times as hard and from another seed. In rev-vdW-DF2 its top was over 0.1 eV lower (about 14% of a typical barrier) in 24, and that much higher in 11. Only 10 of the lower ones were converged saddles that lead to the products, and those were at most 0.5 eV lower.", "As a test of the program alone, VASP made r²SCAN+rVV10 single points on the same structures for 1099 steps of smaller fragments without spin. Its barriers differed from our DFT code's by a mean 0.004 eV (0.6% of their mean size), and by at most 0.03."], "outcome": "The top is a saddle that was converged on DFT's forces, with a negative curvature along its mode. DFT relaxations from its two sides gave the structures before and after it. Those could stop at 0.05 eV/Å, so either may be a shelf and no true minimum.", "top_above_the_reactants_eV": {"rev-vdW-DF2": 0.39, "r²SCAN+rVV10": 0.48, "optB88-vdW": 0.36, "RPBE": 0.49, "range": "0.13 eV, 30% of their mean size (0.12 eV without RPBE)"}, "reaction_energy_eV": {"rev-vdW-DF2": -1.16, "r²SCAN+rVV10": -1.43, "optB88-vdW": -1.15, "RPBE": -1.23, "range": "0.28 eV, 23% of their mean size (0.28 eV without RPBE)", "signs": "agree"}, "rates": {"about": "By transition-state theory, at kT/h over the highest in free energy of the top and the two sides, with no tunnelling, diffusion or count of equivalent paths. Where two fragments meet, a constant is per site, and is to be multiplied by both coverages. The adsorbate's atoms vibrate harmonically on a rigid slab, with imaginary modes and those under 50 cm⁻¹ raised to that, which understates the entropy of what is loosely bound.", "°C": [200, 300, 400], "forward": {"rev-vdW-DF2_zero_point_change_to_the_top_eV": -0.02, "rev-vdW-DF2_prefactor_over_the_top_at_300_°C_per_s": "2.8e+12", "log10_rate_constant_per_s": {"rev-vdW-DF2": [8.5, 9.2, 9.7], "r²SCAN+rVV10": [7.5, 8.4, 9.0], "optB88-vdW": [8.8, 9.4, 9.9], "RPBE": [7.5, 8.4, 9.0], "range": [1.3, 1.0, 0.9], "range_without_RPBE": [1.3, 1.0, 0.9]}}, "backward": {"rev-vdW-DF2_zero_point_change_to_the_top_eV": -0.01, "rev-vdW-DF2_prefactor_over_the_top_at_300_°C_per_s": "3.1e+12", "log10_rate_constant_per_s": {"rev-vdW-DF2": [-3.9, -1.0, 1.0], "r²SCAN+rVV10": [-7.8, -4.2, -1.7], "optB88-vdW": [-3.5, -0.7, 1.3], "RPBE": [-5.6, -2.5, -0.2], "range": [4.3, 3.5, 3.0], "range_without_RPBE": [4.3, 3.5, 3.0]}}}, "in_rev-vdW-DF2": {"apart": {"PF*": "P to 2 Rh and 1 Si", "F*": "F to 1 Si", "P*": "P to 2 Rh and 2 Si"}, "along_the_path": {"before": {"eV_against_the_top_on_the_structures_mesh": -0.1, "parting_F1–P2_Å": 1.64, "bonded": "P to 2 Rh"}, "top": {"eV_against_the_top_on_the_structures_mesh": 0.0, "parting_F1–P2_Å": 1.76, "bonded": "F to 1 Si; P to 2 Rh"}, "after": {"eV_against_the_top_on_the_structures_mesh": -1.33, "parting_F1–P2_Å": 4.31, "bonded": "F to 1 Si; P to 3 Rh and 2 Si"}}, "at_the_top": {"bonds_to_the_slab_Å": {"F1–Si(s)": [2.27], "P2–Rh(s)": [2.28, 2.31]}, "own_bonds_Å": {"F1–P2": 1.76}, "bader_charge_e": -0.14, "bader_charges_e": {"F1": -0.78, "P2": 0.65}, "work_function_eV": {"clean": 4.84, "with_it": 4.92}, "d_band_centre_of_the_bonded_atoms_when_clean_eV": -2.06, "largest_move_of_a_slab_atom_Å": 0.26, "wavenumbers_cm-1": "98i 107 201 240 327 479", "structure_Å": "F1 0.00 0.00 1.88; P2 0.11 1.68 1.37; Si(s) 0.97 -0.94 0.05; Rh(s) 1.25 1.39 -0.59; Rh(s) -1.35 2.34 -0.29"}}, "run_times": ["a search for a fragment's poses with the learned potential PET-MAD (98 atoms): 124 s on 16 vCPUs (AMD EPYC).", "a search for a step's saddles with the learned potential PET-MAD (98 atoms): 402 s on 16 vCPUs (AMD EPYC).", "rev-vdW-DF2 search for a saddle and its ends in our DFT code, with the learned potential PET-MAD choosing the steps (98 atoms): 703 s on 16 vCPUs (AMD EPYC).", "rev-vdW-DF2 relaxation of a slab in our DFT code (96 atoms): 34 s on 16 vCPUs (AMD EPYC).", "rev-vdW-DF2 single point on a slab in our DFT code, with a search for lower electronic states, 3 runs (96 to 98 atoms): 20 to 688 s each on 16 vCPUs (AMD EPYC, Intel Xeon).", "r²SCAN+rVV10 single point on a slab in our DFT code, with a search for lower electronic states, 2 runs (96 to 98 atoms): 98 to 307 s each on 16 vCPUs (AMD EPYC, Intel Xeon).", "optB88-vdW single point on a slab in our DFT code, with a search for lower electronic states, 2 runs (96 to 98 atoms): 34 to 119 s each on 16 vCPUs (AMD EPYC, Intel Xeon).", "RPBE single point on a slab in our DFT code, with a search for lower electronic states, 2 runs (96 to 98 atoms): 19 to 32 s each on 16 vCPUs (AMD EPYC).", "searches for saddles and their ends with a learned potential, and not DFT (98 atoms): 9 s on one shared H100.", "rev-vdW-DF2 force constants of an adsorbate by finite differences in our DFT code (98 atoms): 1,359 s on 16 vCPUs (Intel Xeon)."]}